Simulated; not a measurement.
{"formula": "RbBS2", "space_group": "R-3c", "property": "relaxed structure and formation energy", "method": {"name": "r²SCAN+rVV10", "program": "dft", "known_error": "On compounds with a large volume per atom in our tests, it missed measured formation enthalpies by 0.06 eV per atom and volumes by 1.7% on average. Its competing phases and elements may have used any of our builds. Put on one zero, their energies agreed within 0.13 meV per atom in nine of ten, but about one magnetic run in fifty ended in another state."}, "notes": ["A learned potential took the relaxation's first steps, and DFT finished it. No distortion of lower symmetry was looked for, except any that an order of spins or orbitals brings, so the crystal may be unstable against one.", "The hull is built from a list of measured and predicted phases of these elements, in the same method. Most of those were relaxed by a learned potential and then loosely by DFT, which in a few left the potential's cell as it was.", "A label such as S1 counts that element's sites, in the structure's order.", "The formation energy is relative to bcc Rb, α-rhombohedral B and orthorhombic S₈.", "The gap in r²SCAN+rVV10 is typically 20 to 30% too narrow, by our tests."], "values": {"formation_energy_eV_per_atom": -1.018, "energy_above_hull_meV_per_atom": 0, "cohesive_energy_eV_per_atom": 4.34, "band_gap_eV": 3.1, "gap_is_direct": true, "least_direct_gap_eV": 3.1, "density_g_per_cm3": 2.51, "volume_Å3_per_atom": 26.49, "magnetic_order": "none", "dimensions_of_bonding": 3, "is_polar": false, "nearest_neighbours_Å": {"B–S": 1.77, "Rb–S": 3.31}, "neighbours": {"Rb": "7 S at 3.31 to 3.54 Å", "B": "3 S (1 at 1.77 and 2 at 1.83 Å)", "S1": "1 B at 1.77 Å and 5 Rb (2 at 3.35, 2 at 3.40 and 1 at 3.54 Å)", "S2": "2 B at 1.83 Å (117° apart) and 2 Rb at 3.31 Å"}, "shortest_distances_of_other_pairs_Å": {"Rb–B": 3.79}, "lowest_mixture_of_other_formulas": [{"formula": "Rb2B4S7", "space_group": "P-1", "share_of_atoms": 0.65, "formation_energy_eV_per_atom": -0.842, "structure_is_by_analogy": true}, {"formula": "Rb3BS3", "space_group": "P2_1/c", "share_of_atoms": 0.35, "formation_energy_eV_per_atom": -1.233, "structure_is_from": "the Materials Project"}], "energy_above_that_mixture_meV_per_atom": -39}, "measured": ["Measured at an unlisted temperature: a = 15.813 Å and c = 8.804 Å (Püttmann et al., Phosphorus, sulfur, and silicon and the related elements, 1992; COD 1510950). The relaxed volume is the same. In the measured cell, the relaxed fractional coordinates put every atom within 0.01 Å of its measured place.", "Measured: volume 26.48 Å³/atom (diffraction)."], "structure": {"cell": {"a": 15.908, "c": 8.702}, "sites": [["Rb", "18e", 0.4472, 0, 0.25], ["B", "18e", 0.1132, 0, 0.25], ["S", "18e", 0.2246, 0, 0.25], ["S", "18e", 0.8828, 0, 0.25]], "relaxed_in": "r²SCAN+rVV10", "before_relaxation": {"source": "a measured one from the Crystallography Open Database", "space_group": "R-3c", "cell": {"a": 15.813, "c": 8.804}, "sites": [["Rb", "18e", 0.447, 0, 0.25], ["B", "18e", 0.1131, 0, 0.25], ["S", "18e", 0.2244, 0, 0.25], ["S", "18e", 0.8829, 0, 0.25]]}}, "notes_on_the_results": {"notes": ["Through its 3 S, B shares corners with 2 B (B–S–B 117°). That count leaves out Rb.", "Learned potentials relaxed some other structures of this formula and put them higher, and DFT didn't calculate them. The nearest is in space group Immm, and is estimated to lie about 80 meV per atom higher.", "The relaxed crystal is itself among the listed phases, one from the Materials Project, and the Materials Project or the COD lists a sample in its space group.", "No moments survive from a start with parallel spins.", "The band gap is direct, at Γ."]}, "run_times": {"relaxation_and_ground_state": ["r²SCAN+rVV10 single point, 2 runs (24 atoms): 8 s (3×3×3 k-mesh, spin-polarised) and 9 s (80 k-points) on 16 vCPUs (AMD EPYC).", "r²SCAN+rVV10 relaxation (24 atoms, 3×3×3 k-mesh, 6 steps): 11 s on 16 vCPUs (AMD EPYC).", "r²SCAN+rVV10 single point with band energies (24 atoms, 3×3×3 k-mesh, bands at 37 k-points): 13 s on 16 vCPUs (AMD EPYC).", "r²SCAN+rVV10 single point with band energies (24 atoms, 3×3×3 k-mesh, bands at 3 k-points): 14 s on 4 vCPUs (AMD EPYC).", "Together these used 12 vCPU-minutes."]}}